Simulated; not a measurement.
{"formula": "Na3AmV2O8", "space_group": "P2_1/c", "property": "magnetic ground state among collinear orders", "method": {"name": "r²SCAN", "program": "dft", "known_error": "On compounds of Ce, Yb and the actinides in our tests, it told rightly whether a magnet has a net moment or is an antiferromagnet in 29 of 41, and gave moments to 30 of 43 that have no magnetic order."}, "notes": ["The moments are spins alone, and a site's is that within a sphere whose radius is about 0.4 of its atom's shortest bond.", "The values with spin–orbit coupling rest on a further run, with no atom moved and the spins started along c. All the others leave it out.", "The crystal lies 9 meV per atom above another structure of this formula, one built by analogy with a form of Na₃NdV₂O₈, in space group Cc.", "Nearly all the compounds of Am from which the hull is built are copies of like elements' compounds, so a missing competing phase is likelier than usual.", "A partly filled 5f shell has several states in r²SCAN, and a calculation can end in one that is up to 0.1 eV per atom above the lowest, with another gap and another ranking of the magnetic orders. In our tests against measurement, r²SCAN bound trivalent americium too weakly, by about 0.8 eV for each Am atom, and tetravalent by 0.4. So it can make americium divalent where it really isn't.", "The moments on americium are the spins alone, without the orbital moment. In trivalent americium, the usual kind, the orbital moment cancels the spin, so americium may really have no moment.", "r²SCAN puts the filled 5f levels of americium too high and the empty ones too low, so the real gap may be much wider than r²SCAN's, as it was by 1.5 to 2 eV in our tests of three dioxides.", "The ground state's band edges weren't searched for again with spin–orbit coupling, so its gap with that may be too wide. The ground state's two gaps alone don't show whether spin–orbit coupling has inverted the bands.", "With spin–orbit coupling a gap in r²SCAN is usually too narrow, unless the bands are inverted, so it needn't be nearer the real one than the gap without."], "caution": "Some of these results are doubtful; see the notes after them.", "values": {"magnetic_order": "antiferromagnetic", "kind_of_order_is_decided_in_this_method": true, "net_moment_μB_per_formula_unit": 0.0, "site_moments_μB": {"Am": [5.38, -5.38]}, "with_spin_orbit": {"sizes_of_spin_moments_μB": {"Am": 5.19}}, "without_it_on_the_same_k_points": {"sizes_of_spin_moments_μB": {"Am": 5.38}}, "list_of_orders": [{"order": "the ground state's order (spins opposed in all of the Am–Am pairs at 5.51 Å, all at 6.69 Å and all at 7.13 Å)", "energy_meV_per_magnetic_atom": -1.4}, {"order": "spins opposed in all of the Am–Am pairs at 5.51 Å, half at 6.69 Å and all at 7.13 Å", "energy_meV_per_magnetic_atom": -1.2}, {"order": "spins opposed in all of the Am–Am pairs at 5.51 Å, half at 6.69 Å and none at 7.13 Å", "energy_meV_per_magnetic_atom": -1.1}, {"order": "spins opposed in all of the Am–Am pairs at 5.51 Å, none at 6.69 Å and all at 7.13 Å", "energy_meV_per_magnetic_atom": -0.9}, {"order": "parallel spins", "energy_meV_per_magnetic_atom": 0}]}, "structure": {"cell": {"a": 5.513, "b": 9.985, "c": 8.915, "beta": 126.94}, "sites": [["Na", "2a", 0, 0, 0], ["Na", "4e", 0.3106, 0.1409, 0.805], ["Am", "2d", 0.5, 0, 0.5], ["V", "4e", 0.2001, 0.6805, 0.2145], ["O", "4e", 0.1387, 0.1309, 0.4893], ["O", "4e", 0.1821, 0.6493, 0.749], ["O", "4e", 0.2455, 0.5938, 0.3902], ["O", "4e", 0.4979, 0.6435, 0.2055]], "relaxed_in": "r²SCAN", "starting_structure": "a guess, made by putting other elements into another crystal's structure, with its cell estimated from like compounds, by learned potentials and a fit to DFT's volumes"}, "ground_state": {"method": "r²SCAN", "program": "dft", "energy_above_hull_meV_per_atom": 9}, "notes_on_the_results": {"notes": ["By their coarse meshes of k-points, the list's energies can be several meV off.", "Spins are opposed in all of the Am–Am pairs at 5.51 Å and in all at 6.69 Å. The spins form alternating (1 0 −2) layers, 4.3 Å apart.", "This is the lowest state found from eight collinear starts. The list's distances and energies, per Am, are from rougher runs with fewer k-points, on the structure relaxed from parallel spins. With the full k-points, and relaxed only where that promised a gain, this state lies 1.4 meV per Am below parallel spins. Relaxing this order promised next to no gain, so its structure is the one to which the parallel start relaxed. The list leaves out further states, from +0.7 up."]}}